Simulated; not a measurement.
{"formula": "TiW7", "space_group": "Im-3m", "property": "dilute substitutional solute", "of": {"solute": "Pd"}, "method": {"name": "r²SCAN supercell, relaxed in a fixed cell and corrected for its strain", "program": "dft", "known_error": "In pure non-magnetic metals, plain r²SCAN missed 22 measured heats of solution by 0.13 eV on average and up to 0.5, 32 changes of volume by 0.6 Å³ and up to 3.8, with transition metals' the worst, and 18 bindings with a vacancy by 0.07 eV and up to 0.2, and all three heats at saturation were 0.3 to 0.7 eV too high; no compound was checked."}, "notes": ["One atom of Pd took the place of one of W or Ti in a supercell of 64 atoms that repeats every 11.0 Å, and the atoms were relaxed in the fixed cell. Each of three unlike sites was calculated.", "No site between the atoms was calculated. Each relaxation kept its starting symmetry, so a lower form with less would have been missed. Zero-point motion and the entropy of vibrations are left out.", "An element's sites are numbered in the order in which the structure lists them.", "The values leave out spin–orbit coupling."], "structure": {"cell": {"a": 6.325}, "sites": [["Ti", "2a", 0, 0, 0], ["W", "6b", 0, 0.5, 0.5], ["W", "8c", 0.25, 0.25, 0.25]], "relaxed_in": "r²SCAN", "starting_structure": "an ordered model of a disordered alloy, made by putting other elements into a structure from the Materials Project or the Crystallography Open Database and relaxing it with the learned potential PET-OMat"}, "values": {"replaces": "W", "site": ["W", "8c", 0.25, 0.25, 0.25], "heat_of_solution_from_its_element_eV": 1.01, "chemical_potential_of_the_replaced_atom_for_that_heat_from_its_element_eV": -0.02, "heat_of_solution_at_saturation_eV": 1.82, "change_of_volume_Å3_per_solute_atom": -0.3, "strongest_binding_with_a_neighbouring_vacancy_that_is_not_rare_at_that_chemical_potential_eV": 0.38, "that_vacancy_is_of": "W"}, "ground_state": {"method": "r²SCAN", "program": "dft", "energy_above_hull_meV_per_atom": 7, "magnetic_order": "none"}, "notes_on_the_results": {"notes": ["Its heat of solution on W2 is 1.01 eV, counted from fcc Pd (space group Fm-3m, ferromagnetic in r²SCAN, unlike the real metal; the moments lower it by about 10 meV per atom). That is for the growth of the host that favours the solute most, with a chemical potential, counted from the element at 0 K, of −0.02 eV for W, in equilibrium with solid TiW₅ (structure by analogy). It would be 1.67 eV on W1 and 1.74 eV on Ti, in the growth that favours each. At saturation the heat on W2 is 1.82 eV, with chemical potentials, counted from the elements at 0 K, of −0.80 eV for Pd and −0.02 eV for W, in equilibrium with solid TiW₈ from OQMD and solid Ti₃Pd₅ from the Materials Project. That heat depends on how stable solid TiW₈ really is, for which only a predicted structure was used. The higher that is, the less dissolves.", "Relaxing moves the nearest atoms: 2 Ti by 0.01 Å outwards on average; 12 W by 0.01 Å outwards on average. By the cell's stress and the host's bulk modulus, each atom of Pd would shrink the crystal by 0.3 Å³, or 2% of a mean atom's volume. The Pd has next to no moment.", "Its binding energy with a vacancy of W2 at 3.16 Å is 0.38 eV, so they attract. There the Pd, which is on W2, hardly moves towards the empty site or away. With other neighbours it is 0.80 eV for W1 at 2.74 Å and 0.59 eV for Ti at 2.74 Å. Each is counted from the solute and the vacancy in cells of their own, with every cell corrected for its strain. A lone vacancy takes 3.94 eV on W2, 4.41 eV on Ti and 4.62 eV on W1, in the growth for which the heat of solution is given. A kind that takes over 0.3 eV more than the cheapest is rare, and its binding doesn't count.", "The remaining notes are on the crystal's structure and ground state.", "The crystal lies 7 meV per atom above another structure of this formula, one from OQMD in space group P4/mmm."]}, "run_times": {"this_property": ["Choice of a supercell: 2 s on 16 vCPUs (AMD EPYC).", "r²SCAN single point, 3 runs (8 atoms, 12×12×12 k-mesh): 10 to 13 s each on 4 vCPUs (AMD EPYC), summing to 36 s.", "r²SCAN single point, 21 runs: from 30 s (63 atoms, 3×3×3 k-mesh, spin-polarised) to 10 min (63 atoms, 6×6×6 k-mesh) on 16 vCPUs (AMD EPYC), summing to 49 min.", "r²SCAN relaxation in a fixed cell, 18 runs (3×3×3 k-mesh): from 21 s (64 atoms, 4 steps) to 1.9 min (63 atoms, 6 steps) on 16 vCPUs (AMD EPYC), summing to 17 min.", "Together these used 18 vCPU-hours.", "Its runs, timed or not, include those on the perfect crystal, but not any shared ones behind its elements' energies and its competing phases."]}}